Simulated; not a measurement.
{"formula": "LaAlO3", "space_group": "Cmcm", "property": "self-trapping of a carrier as a small polaron", "of": {"carrier": "electron"}, "method": {"name": "r²SCAN supercell at one k-point, searched from several distortions in PBEsol, with the carrier's self-interaction avoided by taking its energy from an orbital of the distorted, neutral cell and its forces from a run with a twentieth of it, and corrected for the cell's size", "program": "VASP 6.6.1, with our DFT code for the permittivities, and pydefect 0.10.1 for the correction", "known_error": "In 34 cases in oxides and halides, of which only three were free holes, it agreed with measurement on whether a carrier traps itself."}, "notes": ["The remaining notes are on the crystal's structure and ground state.", "The gap in r²SCAN is typically 20 to 30% too narrow, by our tests."], "caution": "Some of these results are doubtful; see the notes after them.", "structure": {"cell": {"a": 12.304, "b": 7.095, "c": 10.177}, "sites": [["La", "4a", 0, 0, 0], ["La", "8e", 0.3292, 0, 0], ["Al", "4c", 0, 0.406, 0.25], ["Al", "8g", 0.1289, 0.7944, 0.25], ["O", "4c", 0, 0.9042, 0.25], ["O", "8f", 0, 0.3118, 0.0911], ["O", "8g", 0.1191, 0.5458, 0.25], ["O", "16h", 0.1773, 0.1565, 0.5936]], "relaxed_in": "r²SCAN", "starting_structure": "a calculated one from the Alexandria database"}, "values": {"trapping_energy_eV": null}, "ground_state": {"method": "r²SCAN", "program": "our DFT code", "energy_above_hull_meV_per_atom": 50, "magnetic_order": "none"}, "notes_on_the_results": {"notes": ["The supercell has 90 atoms, and its images lie 10.2 Å apart. In that cell, at one mean-value k-point, away from Γ, VASP relaxed three starting distortions with PBEsol, and then with r²SCAN the two lowest that stayed localised. In r²SCAN, at that k-point, the undistorted cell's lowest empty orbital is 49% on La, 43% on O and 9% on Al, counting only what lies within spheres about the atoms, which would miss much of it if it is s-like. The electron's level is the energy of the lowest empty orbital of the distorted, neutral cell.", "Self-trapping energy: not settled, since not every starting structure's relaxation finished, and one that didn't might have led to the lowest state.", "In the lowest state whose relaxation finished in r²SCAN, the electron traps itself and gains 0.19 eV over a free one at the conduction-band bottom, and its level lies 1.38 eV below that edge. These numbers, and the structure below, are only for information and may be wrong.", "98% of its orbital is on one La. The La's 8 bonds to O, of 2.39 to 2.63 Å, lengthen by between 0.10 and 0.15 Å.", "These energies already include pydefect's correction for the cell's small size, mostly for the ions' polarisation beyond it. It lowers the electron's energy by 0.41 eV and deepens its level by 0.82 eV, but those parts depend on the supercell. The correction uses a high-frequency permittivity of 3.3 to 3.4 by axis, and a static permittivity of 10.8 to 15.0 by axis.", "The remaining notes are on the crystal's structure and ground state.", "The crystal lies 50 meV per atom above another structure of this formula, a measured one (COD 1521190) in space group R-3c."]}, "run_times": {"this_property": ["Our DFT code, r²SCAN single point (30 atoms, 24 k-points): 14 s on 4 vCPUs (AMD EPYC).", "Our DFT code, r²SCAN DFPT Γ-point phonons, permittivity and Born charges with their ground state (30 atoms, 24 k-points, further k-points of its own for the field's response): 66 s on 16 vCPUs (AMD EPYC).", "pydefect, finite-size charge corrections, 5 runs: 3 to 8 s each on 4 vCPUs (AMD EPYC), summing to 27 s."]}}